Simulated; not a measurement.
{"film": "amorphous Ga–Zn oxide (Ga:Zn = 5:1)", "defect": "one added H", "method": "Plane-wave PAW DFT in VASP 6.6.1, with the potentials In_d, Ga_d_GW, Zn, O and H, at 450 eV, in a periodic amorphous cell of about 72 metal atoms, made self-consistent at the one k-point (¼, ¼, ¼). Each run begins with a rough one in PBEsol, which in a charged cell gives a BRMIX warning, as it starts from neutral atoms. Every run is a single point at a structure that r²SCAN relaxed in our DFT code, in a cell that a learned potential had quenched. A defect's structure is a minimum from a search about one site. It needn't be the lowest there, nor its charge the stable one. The cell has one defect for about 100 O, and a uniform background cancels any charge. Its O are matched to the perfect film's by the least movement, which also names any vacant site, and a distance from the defect is from the nearest of that site and its H. r²SCAN and LAK are meta-GGAs, and HSE06 is a screened hybrid. A quadrupole coupling, as NMR sees it, is C_Q = eQV_zz/h, where V_zz is the largest principal value in size of the electric field gradient at the nucleus, with the atoms at rest and no spin. η is that tensor's asymmetry, from 0 to 1, and near 1 the sign of C_Q means little. Q is 2.85783 for ²H, −25.58 for ¹⁷O, 772 for ¹¹⁵In, 107 for ⁷¹Ga and 122 for ⁶⁷Zn, in mb (Pyykkö, Mol. Phys. 116, 1328, 2018), the last good to 8%. The cores are frozen, so their polarisation is left out. The atoms described are any H, any hydroxyl's O, the nearest metal to any H on metal and, where electrons are trapped, the nearby metal or pair of metals whose spheres gain most s electrons in r²SCAN. Beside an H, those must also match the metals that hold the electrons in our DFT code. If that leaves no O or no metal, the most changed one is added, which is that within 4 Å whose 1s level the defect moves most, up or down. In, Ga and Zn count as bonded to O within 2.65, 2.35 and 2.5 Å, and to H within 2.45, 2.2 and 2.25, and H to O within 1.3.", "film's_making": "The film is modelled by 8 cubic, periodic and stoichiometric cells of 174 atoms, with no surface and no hydrogen of their own. A learned potential cooled each from a melt, at 10 K/ps from 1,900 to 700 K, at no pressure. r²SCAN relaxed the cells to zero pressure, though a cube keeps a shear stress of about 1 GPa, and aged them: it put a vacancy (neutral, and +2) or a proton at each O, or a hydride beside each metal atom, relaxed, undid that and relaxed again, and kept any form that was over 0.04 eV lower with no O–O or metal–metal bond. A wider search can still find lower ones. A sputtered or ALD film isn't made so, and its structure may differ.", "known_errors": "Against PySCF's r²SCAN with all electrons in 11 small molecules, the gradients at In, Ga and Zn were on average 10 to 12% too small with the usual potentials, and 2 to 4% with semicore ones, which free the next s and p shells. With either they were about 4% too small at O, and 3% too large at H. In four cells of amorphous InGaZnO₄, semicore potentials raised In's by 10%, Ga's by 9% and Zn's by 4%. No value here is corrected for that. In five defects' cells with the usual potentials, a cutoff of 600 eV or four k-points moved an element's in r²SCAN by under 1% on average. No larger cell was tried, and no second code has repeated a film.", "lab_check": "Against seven measured couplings of Zn, Ga and O in crystalline oxides and hydroxides, r²SCAN's median miss was 20%, which misses our bar of 15%, LAK's 20% and HSE06's 18%. r²SCAN's were 20 to 26% too small at three Ga, 43% at the one Zn, and up to 17% too large at three O. With semicore potentials, which we tried afterwards, its median miss was 18%. We found none at In or H, or in a film.", "series": "Quadrupole couplings: added H atoms in amorphous Ga–Zn oxide (Ga:Zn = 5:1)", "cell": {"name": "cell 5, site 72", "atoms_with_no_defect": "Ga60 Zn12 O102", "side_Å": 12.83, "film's_density_g/cm³": 5.2}, "charge": "+1", "hydrogen_is": "a hydroxyl", "atoms_within_4_Å_of_the_defect_or_described_below,_by_their_numbers_in_this_cell,_xyz_in_Å": "H 174: 0.00 0.00 0.00; O 77: -0.96 0.04 -0.20; O 150: 1.47 1.12 0.52; Ga 25: -1.33 1.94 -0.42; Ga 17: -1.71 -1.43 -1.01; Ga 39: 0.59 1.91 1.97; O 72: -1.17 2.12 1.46; Zn 70: 2.85 -0.31 -0.08; O 110: 0.08 2.44 -1.55; Ga 30: 1.75 2.31 -0.86; O 90: -0.65 -1.68 -2.50; O 157: 2.31 -0.99 -1.87; O 141: 2.64 -1.85 0.99; O 79: 0.57 -3.32 -0.63; Ga 2: 1.18 -2.41 -2.31; O 160: -2.05 -2.93 -0.02; O 166: -2.87 1.82 -1.41; Ga 26: 1.45 -3.27 0.99; O 104: 0.70 0.76 -3.61; O 136: 1.29 1.03 3.38; O 120: 0.16 -3.10 2.26; O 91: -3.53 -1.13 -1.31", "nuclei": [{"nucleus": "²H of atom 174", "is": "a hydroxyl's H", "neighbours_(and_how_many_O_each_metal_has)": "nearest O at 0.977 and 1.92 Å; its O has Ga at 1.84 Å (4 O), Ga at 1.95 Å (5 O)", "C_Q_MHz": {"r²SCAN": 0.258, "LAK": 0.258, "HSE06": 0.26}, "η": {"r²SCAN": 0.09, "LAK": 0.09, "HSE06": 0.09}}, {"nucleus": "¹⁷O of atom 77", "is": "a hydroxyl's O", "neighbours_(and_how_many_O_each_metal_has)": "Ga at 1.84 Å (4 O), Ga at 1.95 Å (5 O); H at 0.977 Å", "from_the_defect_Å": 0.98, "in_the_perfect_film": "Ga at 1.75 Å (4 O), Ga at 1.78 Å (4 O)", "moved_from_there_Å": 0.29, "in_the_perfect_film_in_r²SCAN": {"C_Q_MHz": 5.11, "η": 0.69}, "C_Q_MHz": {"r²SCAN": 7.6, "LAK": 7.3, "HSE06": 7.75}, "η": {"r²SCAN": 0.65, "LAK": 0.75, "HSE06": 0.64}}, {"nucleus": "⁷¹Ga of atom 17", "is": "the most changed metal within 4 Å", "neighbours": "O at 1.83, 1.84, 1.85 and 1.88 Å; nearest metal Ga at 2.96 Å", "from_the_defect_Å": 2.44, "in_the_perfect_film": "O at 1.75, 1.85, 1.89 and 1.91 Å; nearest metal Ga at 2.94 Å", "moved_from_there_Å": 0.08, "in_the_perfect_film_in_r²SCAN": {"C_Q_MHz": -24.5, "η": 0.73}, "C_Q_MHz": {"r²SCAN": -15.4, "LAK": -15.3, "HSE06": -15.8}, "η": {"r²SCAN": 0.64, "LAK": 0.64, "HSE06": 0.63}}], "other_atoms_within_4_Å": {"columns": "the atom (and its neighbours), its distance from the defect in Å, C_Q in MHz in the perfect film in r²SCAN, the same here in r²SCAN, LAK and HSE06, and η here in r²SCAN", "rows": ["O 150 (Ga2Zn) 1.92 5.57 4.78 4.54 4.93 0.57", "Ga 25 (5 O, was 4 O) 2.39 -15.5 -10.7 -10.9 -11.3 0.94", "Ga 39 (4 O) 2.80 -15.5 -17.9 -17.8 -18.6 0.54", "O 72 (Ga3) 2.83 5.83 5.81 5.46 5.94 0.44", "Zn 70 (4 O) 2.87 -12.7 16.2 16.6 16.8 0.94", "O 110 (Ga3) 2.89 6.11 6.14 5.79 6.31 0.22", "Ga 30 (4 O) 3.02 -7.8 -9.1 -9.1 -9.3 0.44", "O 90 (Ga3) 3.08 5.57 5.71 5.33 5.92 0.21", "O 157 (Ga2Zn) 3.14 5.51 5.44 5.06 5.65 0.44", "O 141 (Ga2Zn) 3.37 5.19 5.16 4.70 5.41 0.44", "O 79 (Ga3) 3.43 6.33 6.28 5.92 6.43 0.14", "Ga 2 (5 O) 3.54 -14.2 -16.1 -16.2 -16.6 0.55", "O 160 (Ga2Zn) 3.58 3.60 4.16 3.98 4.28 0.75", "O 166 (Ga3) 3.68 5.79 5.62 5.34 5.77 0.47", "Ga 26 (4 O) 3.71 10.3 10.1 10.1 10.6 0.42", "O 104 (Ga3) 3.76 5.26 5.32 4.94 5.52 0.30", "O 136 (Ga2Zn) 3.76 6.07 6.18 5.75 6.36 0.05", "O 120 (Ga2Zn) 3.84 5.39 5.31 4.84 5.52 0.21", "O 91 (Ga3) 3.93 6.08 6.25 5.75 6.49 0.23"]}, "run_times": ["r²SCAN ground state, with core levels and field gradients, in VASP, 2 runs (174 to 175 atoms): 496 to 669 s each on 16 vCPUs (AMD EPYC, Intel Xeon).", "LAK ground state, with core levels and field gradients, in VASP (175 atoms): 697 s on 16 vCPUs (AMD EPYC).", "HSE06 ground state, with core levels and field gradients, in VASP (175 atoms): 3,296 s on 16 vCPUs (AMD EPYC)."]}